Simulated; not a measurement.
{"film": "amorphous InGaZnO₄ (cooled at 270 K/ps)", "defect": "one added H", "method": "Plane-wave PAW DFT in VASP 6.6.1, with the potentials In_d, Ga_d_GW, Zn, O and H, at 450 eV, in a periodic amorphous cell of about 72 metal atoms, made self-consistent at the one k-point (¼, ¼, ¼). Each run begins with a rough one in PBEsol, which in a charged cell gives a BRMIX warning, as it starts from neutral atoms. Every run is a single point at a structure that r²SCAN relaxed in our DFT code, in a cell that a learned potential had quenched. A defect's structure is a minimum from a search about one site. It needn't be the lowest there, nor its charge the stable one. The cell has one defect for about 100 O, and a uniform background cancels any charge. Its O are matched to the perfect film's by the least movement, which also names any vacant site, and a distance from the defect is from the nearest of that site and its H. r²SCAN and LAK are meta-GGAs, and HSE06 is a screened hybrid. A quadrupole coupling, as NMR sees it, is C_Q = eQV_zz/h, where V_zz is the largest principal value in size of the electric field gradient at the nucleus, with the atoms at rest and no spin. η is that tensor's asymmetry, from 0 to 1, and near 1 the sign of C_Q means little. Q is 2.85783 for ²H, −25.58 for ¹⁷O, 772 for ¹¹⁵In, 107 for ⁷¹Ga and 122 for ⁶⁷Zn, in mb (Pyykkö, Mol. Phys. 116, 1328, 2018), the last good to 8%. The cores are frozen, so their polarisation is left out. The atoms described are any H, any hydroxyl's O, the nearest metal to any H on metal and, where electrons are trapped, the nearby metal or pair of metals whose spheres gain most s electrons in r²SCAN. Beside an H, those must also match the metals that hold the electrons in our DFT code. If that leaves no O or no metal, the most changed one is added, which is that within 4 Å whose 1s level the defect moves most, up or down. In, Ga and Zn count as bonded to O within 2.65, 2.35 and 2.5 Å, and to H within 2.45, 2.2 and 2.25, and H to O within 1.3.", "film's_making": "The film is modelled by 8 cubic, periodic and stoichiometric cells of 168 atoms, with no surface and no hydrogen of their own. A learned potential cooled each from a melt, at 270 K/ps from 1,900 to 700 K, at no pressure. r²SCAN relaxed the cells to zero pressure, though a cube keeps a shear stress of about 1 GPa, and aged them: it put a vacancy (neutral, and +2) or a proton at each O, or a hydride beside each metal atom, relaxed, undid that and relaxed again, and kept any form that was over 0.04 eV lower with no O–O or metal–metal bond. A wider search can still find lower ones. A sputtered or ALD film isn't made so, and its structure may differ.", "known_errors": "Against PySCF's r²SCAN with all electrons in 11 small molecules, the gradients at In, Ga and Zn were on average 10 to 12% too small with the usual potentials, and 2 to 4% with semicore ones, which free the next s and p shells. With either they were about 4% too small at O, and 3% too large at H. In four cells of amorphous InGaZnO₄, semicore potentials raised In's by 10%, Ga's by 9% and Zn's by 4%. No value here is corrected for that. In five defects' cells with the usual potentials, a cutoff of 600 eV or four k-points moved an element's in r²SCAN by under 1% on average. No larger cell was tried, and no second code has repeated a film.", "lab_check": "Against seven measured couplings of Zn, Ga and O in crystalline oxides and hydroxides, r²SCAN's median miss was 20%, which misses our bar of 15%, LAK's 20% and HSE06's 18%. r²SCAN's were 20 to 26% too small at three Ga, 43% at the one Zn, and up to 17% too large at three O. With semicore potentials, which we tried afterwards, its median miss was 18%. We found none at In or H, or in a film.", "series": "Quadrupole couplings: added H atoms in amorphous InGaZnO₄ (cooled at 270 K/ps)", "cell": {"name": "cell 3, site 167", "atoms_with_no_defect": "In24 Ga24 Zn24 O96", "side_Å": 13.01, "film's_density_g/cm³": 5.75}, "charge": "+1", "hydrogen_is": "a hydroxyl", "atoms_within_4_Å_of_the_defect_or_described_below,_by_their_numbers_in_this_cell,_xyz_in_Å": "H 168: 0.00 0.00 0.00; O 136: -0.26 -0.81 0.55; O 155: 0.27 1.24 -0.91; Zn 69: -1.01 -1.92 -0.93; In 5: 2.30 0.76 -0.82; Ga 41: 0.86 -1.65 1.82; O 97: 2.34 -1.28 -0.82; O 128: -1.53 -0.65 -2.24; In 7: -1.47 0.31 2.40; O 167: -0.61 2.14 1.85; In 20: -1.39 2.56 -0.15; O 139: -2.84 0.94 0.66; O 77: 2.57 1.44 1.15; In 10: -0.47 1.31 -2.86; O 157: 0.31 -0.51 3.19; Zn 65: 1.19 2.73 1.84; In 8: -3.36 0.05 -1.23; O 85: -2.40 1.90 -1.90; O 165: 2.70 -1.49 1.95; O 78: -3.06 -1.98 -0.44; O 118: -2.52 -1.39 2.50; O 156: 0.22 -3.36 1.93; O 109: -0.41 -3.75 -1.02", "nuclei": [{"nucleus": "²H of atom 168", "is": "a hydroxyl's H", "neighbours_(and_how_many_O_each_metal_has)": "nearest O at 1.017 and 1.56 Å; its O has Ga at 1.89 Å (4 O), Zn at 2.00 Å (4 O), In at 2.48 Å (6 O)", "C_Q_MHz": {"r²SCAN": 0.156, "LAK": 0.152, "HSE06": 0.156}, "η": {"r²SCAN": 0.04, "LAK": 0.04, "HSE06": 0.04}}, {"nucleus": "¹⁷O of atom 136", "is": "a hydroxyl's O", "neighbours_(and_how_many_O_each_metal_has)": "Ga at 1.89 Å (4 O), Zn at 2.00 Å (4 O), In at 2.48 Å (6 O); H at 1.017 Å", "from_the_defect_Å": 1.02, "in_the_perfect_film": "Ga at 1.86 Å (4 O), Zn at 1.96 Å (4 O), In at 2.31 Å (6 O), In at 2.35 Å (5 O)", "moved_from_there_Å": 0.32, "in_the_perfect_film_in_r²SCAN": {"C_Q_MHz": -1.89, "η": 0.47}, "C_Q_MHz": {"r²SCAN": -4.3, "LAK": -4.47, "HSE06": -4.37}, "η": {"r²SCAN": 0.76, "LAK": 0.69, "HSE06": 0.73}}, {"nucleus": "¹¹⁵In of atom 5", "is": "the most changed metal within 4 Å", "neighbours": "O at 2.04, 2.08, 2.08 and 2.09 Å; nearest metal In at 3.12 Å", "from_the_defect_Å": 2.55, "in_the_perfect_film": "O at 2.00, 2.04, 2.07, 2.30 and 2.35 Å; nearest metal In at 3.30 Å", "moved_from_there_Å": 0.68, "in_the_perfect_film_in_r²SCAN": {"C_Q_MHz": 292, "η": 0.98}, "C_Q_MHz": {"r²SCAN": -252, "LAK": -246, "HSE06": -271}, "η": {"r²SCAN": 0.5, "LAK": 0.5, "HSE06": 0.49}}], "other_atoms_within_4_Å": {"columns": "the atom (and its neighbours), its distance from the defect in Å, C_Q in MHz in the perfect film in r²SCAN, the same here in r²SCAN, LAK and HSE06, and η here in r²SCAN", "rows": ["O 155 (In3) 1.56 6.13 4.55 4.24 4.79 0.47", "Zn 69 (4 O) 2.36 28.6 -23.9 -24.4 -25.1 0.82", "Ga 41 (4 O) 2.60 14.1 17.4 17.5 18.1 0.55", "O 97 (InGaZn) 2.79 5.62 5.39 5.11 5.54 0.84", "O 128 (In2Zn2) 2.79 0.88 -0.90 0.81 -0.97 0.86", "In 7 (6 O) 2.83 357 390 386 409 0.73", "O 167 (In2Zn2) 2.89 -1.80 -2.02 -1.89 -2.12 0.76", "In 20 (6 O) 2.91 154 -163 -160 -173 0.52", "O 139 (In3Ga) 3.07 2.68 3.04 2.86 3.15 0.74", "O 77 (In3Zn) 3.16 -2.55 -2.35 -2.18 -2.53 0.72", "In 10 (6 O) 3.18 288 266 262 280 0.51", "O 157 (InGa2) 3.24 3.87 3.70 3.50 3.86 0.38", "Zn 65 (4 O) 3.50 -21.8 -21.4 -21.7 -22.1 0.65", "In 8 (6 O) 3.58 -83 -93 -91 -97 0.26", "O 85 (In4) 3.60 -3.55 -3.75 -3.53 -3.90 0.86", "O 165 (InGa2, was In2Ga2) 3.65 3.30 3.64 3.44 3.80 0.46", "O 78 (InGaZn2) 3.67 -2.05 -2.23 -2.14 -2.32 0.62", "O 118 (InGaZn) 3.82 -4.87 -5.23 -4.96 -5.42 0.86", "O 156 (GaZn3) 3.88 -3.08 -3.17 -3.09 -3.30 0.72", "O 109 (Zn4) 3.91 2.21 2.44 2.20 2.57 0.68"]}, "run_times": ["r²SCAN ground state, with core levels and field gradients, in VASP, 2 runs (168 to 169 atoms): 626 to 701 s each on 16 vCPUs (AMD EPYC, Intel Xeon).", "LAK ground state, with core levels and field gradients, in VASP (169 atoms): 516 s on 16 vCPUs (Intel Xeon).", "HSE06 ground state, with core levels and field gradients, in VASP (169 atoms): 4,120 s on 16 vCPUs (AMD EPYC)."]}